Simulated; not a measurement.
{"formula": "Pd25Ge9", "space_group": "P-3", "property": "surface energy and work function", "of": {"face": "(1 0 -1 0)", "termination": "Pd, with Pd at 0.27 Å and Pd4Ge3 at 0.54 Å beneath it as cut"}, "method": {"name": "r²SCAN on a slab", "program": "dft", "known_error": "In our r²SCAN tests, work functions were 0.2 eV too low on average and up to 0.7 (37 faces of 16 crystals), and five elements' mean surface energies within 21% of measurement; compounds' are untested."}, "notes": ["The surface stress is rough: in our test on one face of a metal, it went from 0.8 to 1.9 N/m with the mesh and the thickness.", "The cut breaks 25.4 Pd–Pd (2.77 to 3.13 Å) and 22.9 Pd–Ge (2.45 to 3.04 Å) bonds per nm², for the two new faces together.", "The slab is bare and stoichiometric. A learned potential (PET-OMat) chose its cut and starting positions, from which r²SCAN relaxed it. A reconstruction may have been missed, and no other thickness was tried."], "values": {"surface_energy_J_per_m2": 1.43, "work_function_eV": 4.72, "tensile_surface_stress_averaged_over_directions_N_per_m": 2.1, "outer_atoms_move_out_from_slab_middle_A": {"Pd": -0.26}}, "structure": {"cell": {"a": 7.418, "c": 10.612}, "sites": [["Pd", "1a", 0, 0, 0], ["Pd", "2c", 0, 0, 0.2511], ["Pd", "2d", "1/3", "2/3", 0.1061], ["Pd", "2d", "1/3", "2/3", 0.7445], ["Pd", "6g", 0.072, 0.3434, 0.5812], ["Pd", "6g", 0.0704, 0.6924, 0.9307], ["Pd", "6g", 0.0932, 0.4195, 0.3147], ["Ge", "1b", 0, 0, 0.5], ["Ge", "2d", "1/3", "2/3", 0.4812], ["Ge", "6g", 0.0081, 0.665, 0.1777]], "relaxed_in": "r²SCAN", "starting_structure": "a calculated one from the Materials Project", "slab": {"atoms": 68, "thickness_A": 12.8, "surface_cell": {"a": 7.42, "b": 10.61, "gamma": 90.0}}}, "ground_state": {"method": "r²SCAN", "program": "dft", "energy_above_hull_meV_per_atom": 15, "magnetic_order": "none"}, "notes_on_the_results": {"notes": ["Another cut of this face gives 1.37 J/m², as the mean of its two sides.", "Another cut of this face gives 1.41 J/m², as the mean of its two sides."]}, "run_times": {"this_property": ["The learned potential PET-OMat, first guess at the structure, which DFT may not use (34 atoms): 11 s on 4 vCPUs (Intel Xeon).", "The learned potential PET-OMat, screening and relaxations of candidate slabs, 3 runs (at most 112 atoms): from 59 s (1 face) to 7.6 min (9 faces) on 16 vCPUs, summing to 11 min.", "r²SCAN relaxation in a fixed cell, 7 runs (cell with vacuum): from 34 s (34 atoms, 25 k-points, 5 steps) to 6.9 min (68 atoms, 20 k-points, 5 steps) on 16 vCPUs, summing to 22 min.", "r²SCAN single point, 11 runs: from 44 s (34 atoms, 64 k-points, cell with vacuum) to 9.0 min (68 atoms, 280 k-points) on 16 vCPUs, summing to 43 min.", "Together these used 20 vCPU-hours.", "These runs were for 7 cuts of its faces together."]}}